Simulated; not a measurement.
{"material": "HfO2 with Gd on 6.25% of the cation sites and compensating vacancies on 1.56% of the O sites, as a (001) film at 0% biaxial strain", "series": ["Fluorite oxides with 2 Gd on cation sites and 1 anion vacancy, in a cell of 32 formula units, as a (001) film at 0% strain: the host changes", "HfO2 with 2 X on cation sites and 1 anion vacancy, in a cell of 32 formula units, as a (001) film at 0% strain: the element X changes", "HfO2 with 2n Gd on cation sites and n anion vacancies, in a cell of 32 formula units, as a (001) film at 0% strain: the number n changes", "HfO2 with 2 Gd on cation sites and 1 anion vacancy, in a cell of 32 formula units, as a (001) film: the strain changes"], "method": "Plane-wave PAW DFT in our DFT code, with static nuclei, in a neutral periodic cell of 32 formula units, Hf30Gd2O63. Structures were searched with the learned potential PET-MAD, which also proposed the steps, and relaxed on r²SCAN+rVV10's forces at the k-point (¼, ¼, ¼). Values in r²SCAN, PBEsol and LDA are each relaxed again in that functional, on its own lattice, and HSE06's are single points on the r²SCAN+rVV10 structures. Energies, gaps and charges are taken on four k-points that include Γ, after a search for lower electronic states, which also tries spin in the main method, and in the others if the gap is narrow. A gap is between the last filled and the first empty level there, a defect's included. The smooth cutoff is centred at 570 eV, or 510 eV in HSE06. The film is a bulk cell with no surfaces, whose plane is held at this strain from the same composition's stress-free polar phase (positive is tensile). It can stretch and shear out of that plane. The polar phase's long axis is a, its polar and spacer layers alternate along b, and its polar axis is c. Space groups are those of the pure oxides. Each phase was tested for a plateau by relaxing its atoms further, towards 0.001 eV/Å, and then its cell if they moved, and any fall of over 0.5 meV per formula unit was kept. The cations are in one fixed quasi-random arrangement. The 4f shell of Gd is held in the core. Coordinations are Hoppe's effective ones, with their weighted bond lengths. PET-MAD tried each compensating vacancy or guest anion on each site in turn, separately in each stress-free phase. The search for the tetragonal phase leans against forms in which Hf and Zr lose their eighth bond, and of two searches for a sevenfold phase, one that keeps it whole is preferred to one that half collapses. Each rival phase is clamped to the same plane, in the lowest of the orientations that fit it best. The polar phase has the film's named orientation, and is listed again in its own lowest one, which is the fair match for its rivals. Lattices are in the first one's axes. The orientations that are tried follow the pure phase's shape and symmetry, so with dopants or vacancies an untried one can lie lower. The other methods keep the main one's orientations, which needn't be their lowest, as the functionals differ in how far they favour a denser one. A phase that wasn't found may last in an orientation that fits less well. Two cells' levels are lined up by the mean electrostatic potential at their O atoms. There is no vibrational, surface or interface energy.", "known_errors": ["The checks against measurements give mean differences, for r²SCAN+rVV10 unless another method is named. Our marks were set beforehand. A value's is in brackets, and changes between compositions or stresses have to be within 50% of their size, with 80% going the right way.", "The polar phase's lattice constants, against measured ones of HfO2 with Ce, Y or Zr and of ZrO2: 0.6% off on 16 values (mark 1%). This met our marks.", "The HSE06 gap, against a film of Hf0.5Zr0.5O2: 6% too high on 1 value (mark 10%). This met our marks.", "The tetragonal phase's energy over the monoclinic's at 0 K, against the heats of that change in hot HfO2 and ZrO2: 28% too high on 2 values (mark 30%); the change is 98% off. This missed our marks.", "Whether the dopants with which one lab found a high remanent polarisation (Y, La, Sr, Ba, Nd, Sm and Er) favour polar over monoclinic HfO2, at 6.25%, more than those with a low one (Al, Ga, In, Mg, Co and Ni): 42 of 42 pairs go the right way. This met our marks. The order within either group wasn't tested.", "Which way HfO2's phases move with more Y, Sr, Ba, Mg or Ce, against experiment: 5 of 6 go the right way. This met our marks. The wrong one is Mg's.", "Other dopants weren't checked, nor the effects of vacancies or strain.", "VASP's r²SCAN+rVV10 differs by 6% on 23 energies (of 36 meV per formula unit on average).", "In undoped crystals, on 33 energies (of 47 meV per formula unit on average), the differences from the RPA are 6% for r²SCAN+rVV10, 33% for r²SCAN, 13% for PBEsol, 35% for LDA and 50% for HSE06.", "A doped cell's stress-free phases are searched twice, the second time harder. So a lower form may remain.", "Another quasi-random arrangement of the dopants changed 84 energies between phases by 24% on average, and 28 meV per formula unit at most."], "doubts": ["Some of these results are doubtful; see the notes after them."], "energy_over_the_polar_phase_meV_per_formula_unit": {"monoclinic (P2₁/c)": {"r²SCAN+rVV10": -20.1, "r²SCAN": -36.2, "PBEsol": -37.7, "LDA": -26.2, "HSE06": -42.4, "methods_agree_on_the_sign": "yes"}, "antipolar orthorhombic (Pbca)": {"r²SCAN+rVV10": -15.5, "r²SCAN": -12.8, "PBEsol": -11.6, "LDA": -11.3, "HSE06": -11.6, "methods_agree_on_the_sign": "yes"}, "tetragonal (P4₂/nmc)": {"r²SCAN+rVV10": 40.0, "r²SCAN": 39.3, "PBEsol": 36.1, "LDA": 34.0, "HSE06": 35.8, "methods_agree_on_the_sign": "yes"}, "best-oriented polar": {"r²SCAN+rVV10": 0.0, "r²SCAN": 0.0, "PBEsol": 0.0, "LDA": 0.0, "HSE06": 0.0, "methods_agree_on_the_sign": "too close to tell"}}, "lowest_of_these": {"r²SCAN+rVV10": "monoclinic", "r²SCAN": "monoclinic", "PBEsol": "monoclinic", "LDA": "monoclinic", "HSE06": "monoclinic"}, "changes": {"from": "HfO2 with Gd on 6.25% of the cation sites and compensating vacancies on 1.56% of the O sites, stress-free", "the monoclinic (P2₁/c) phase's energy over that of the polar phase in the film's named orientation, in meV per formula unit": {"r²SCAN+rVV10": 9.6, "r²SCAN": 12.3, "PBEsol": 10.0, "LDA": 8.5, "HSE06": 17.0, "methods_agree_on_the_sign": "yes"}, "the antipolar orthorhombic (Pbca) phase's energy over that of the polar phase in the film's named orientation, in meV per formula unit": {"r²SCAN+rVV10": -0.5, "r²SCAN": -0.3, "PBEsol": -0.5, "LDA": -0.5, "HSE06": -1.6, "methods_agree_on_the_sign": "too close to tell"}, "the tetragonal (P4₂/nmc) phase's energy over that of the polar phase in the film's named orientation, in meV per formula unit": {"r²SCAN+rVV10": -0.4, "r²SCAN": 2.8, "PBEsol": -0.5, "LDA": 9.1, "HSE06": -2.1, "methods_agree_on_the_sign": "no", "note": "The other case's record lists a doubt on this."}, "the polar phase's gap, in eV": {"r²SCAN+rVV10": -0.01, "r²SCAN": 0.0, "PBEsol": 0.0, "LDA": 0.0, "HSE06": 0.0, "methods_agree_on_the_sign": "too close to tell"}, "the polar phase's last filled and first empty levels, in eV": {"HSE06": [0.0, 0.0]}}, "phases": {"polar orthorhombic (Pca2₁)": {"search": "PET-MAD relaxed 17 starts, of which 17 kept this phase, and r²SCAN+rVV10 refined 1.", "r²SCAN+rVV10": {"a_b_c_A": [5.251, 5.036, 5.077], "angles_deg": [89.7, 90.0, 90.0], "volume_per_cation_site_A3": 33.56, "by_element": {"Gd": {"coordination": 6.4, "bond_A": 2.29, "bader_charge_e": 2.2}, "Hf": {"coordination": 6.7, "bond_A": 2.129, "bader_charge_e": 2.73}, "O": {"coordination": 3.4, "bond_A": 2.134, "bader_charge_e": -1.37}}, "mean_anion_shifts_from_fluorite_A": {"tetragonal_along_a": 0.344, "polar_along_c": 0.274, "antipolar_along_c": 0.274}, "mean_stress_in_the_plane_GPa": 0.0, "rms_shift_from_the_pure_phase_A": 0.1}, "r²SCAN": {"a_b_c_A": [5.267, 5.049, 5.092], "angles_deg": [89.7, 90.0, 90.0]}, "PBEsol": {"a_b_c_A": [5.247, 5.036, 5.075], "angles_deg": [89.7, 89.9, 90.0]}, "LDA": {"a_b_c_A": [5.199, 4.996, 5.029], "angles_deg": [89.7, 90.0, 90.0]}, "gap_eV": {"r²SCAN+rVV10": 3.8, "r²SCAN": 3.88, "PBEsol": 3.4, "LDA": 3.36, "HSE06": 4.91}, "lowest_sites_found": [{"what": "anion vacancy", "bonded_sites": ["Gd", "Hf", "Hf"], "nearest_dopant_A": 2.0}]}, "monoclinic (P2₁/c)": {"search": "PET-MAD relaxed 20 starts, of which 20 kept this phase, and r²SCAN+rVV10 refined 4.", "r²SCAN+rVV10": {"a_b_c_A": [5.251, 5.036, 5.284], "angles_deg": [98.5, 90.1, 90.0], "volume_per_cation_site_A3": 34.55, "by_element": {"Gd": {"coordination": 6.8, "bond_A": 2.287, "bader_charge_e": 2.2}, "Hf": {"coordination": 6.6, "bond_A": 2.121, "bader_charge_e": 2.72}, "O": {"coordination": 3.4, "bond_A": 2.128, "bader_charge_e": -1.36}}, "mean_stress_in_the_plane_GPa": -1.2}, "r²SCAN": {"a_b_c_A": [5.267, 5.049, 5.311], "angles_deg": [98.6, 90.1, 90.0]}, "PBEsol": {"a_b_c_A": [5.247, 5.036, 5.294], "angles_deg": [98.8, 90.1, 90.0]}, "LDA": {"a_b_c_A": [5.199, 4.996, 5.241], "angles_deg": [98.8, 90.1, 90.0]}, "gap_eV": {"r²SCAN+rVV10": 4.32, "r²SCAN": 4.41, "PBEsol": 3.88, "LDA": 3.8, "HSE06": 5.47}, "last_filled_and_first_empty_levels'_shifts_from_the_polar_phase_eV": {"HSE06": [-0.05, 0.5]}, "lowest_sites_found": [{"what": "anion vacancy", "bonded_sites": ["Hf", "Hf", "Hf"], "nearest_dopant_A": 3.5}]}, "antipolar orthorhombic (Pbca)": {"search": "PET-MAD relaxed 18 starts, of which 18 kept this phase, and r²SCAN+rVV10 refined 2.", "r²SCAN+rVV10": {"a_b_c_A": [5.251, 5.036, 5.068], "angles_deg": [89.6, 90.5, 90.0], "volume_per_cation_site_A3": 33.5, "by_element": {"Gd": {"coordination": 6.9, "bond_A": 2.317, "bader_charge_e": 2.21}, "Hf": {"coordination": 6.7, "bond_A": 2.129, "bader_charge_e": 2.73}, "O": {"coordination": 3.4, "bond_A": 2.134, "bader_charge_e": -1.37}}, "mean_stress_in_the_plane_GPa": 0.9}, "r²SCAN": {"a_b_c_A": [5.267, 5.049, 5.083], "angles_deg": [89.6, 90.5, 90.0]}, "PBEsol": {"a_b_c_A": [5.247, 5.036, 5.066], "angles_deg": [89.6, 90.5, 90.0]}, "LDA": {"a_b_c_A": [5.199, 4.996, 5.022], "angles_deg": [89.6, 90.5, 90.0]}, "gap_eV": {"r²SCAN+rVV10": 4.5, "r²SCAN": 4.57, "PBEsol": 4.0, "LDA": 3.96, "HSE06": 5.62}, "last_filled_and_first_empty_levels'_shifts_from_the_polar_phase_eV": {"HSE06": [-0.11, 0.59]}, "lowest_sites_found": [{"what": "anion vacancy", "bonded_sites": ["Hf", "Hf", "Hf", "Hf"], "nearest_dopant_A": 4.1}]}, "tetragonal (P4₂/nmc)": {"search": "PET-MAD relaxed 25 starts, of which 25 kept this phase, and r²SCAN+rVV10 refined 3.", "r²SCAN+rVV10": {"a_b_c_A": [5.251, 5.036, 5.099], "angles_deg": [92.9, 88.9, 90.0], "volume_per_cation_site_A3": 33.66, "by_element": {"Gd": {"coordination": 7.4, "bond_A": 2.349, "bader_charge_e": 2.22}, "Hf": {"coordination": 6.4, "bond_A": 2.125, "bader_charge_e": 2.73}, "O": {"coordination": 3.3, "bond_A": 2.134, "bader_charge_e": -1.37}}, "mean_stress_in_the_plane_GPa": 0.5, "rms_shift_from_the_pure_phase_A": 0.3, "share_of_Hf_and_Zr_with_eight_bonds_of_those_that_vacancies_allow": 0.08}, "r²SCAN": {"a_b_c_A": [5.267, 5.049, 5.112], "angles_deg": [92.9, 88.9, 90.0]}, "PBEsol": {"a_b_c_A": [5.247, 5.036, 5.097], "angles_deg": [93.0, 88.9, 90.0]}, "LDA": {"a_b_c_A": [5.199, 4.996, 5.053], "angles_deg": [93.0, 88.9, 90.0]}, "gap_eV": {"r²SCAN+rVV10": 4.72, "r²SCAN": 4.75, "PBEsol": 4.15, "LDA": 4.11, "HSE06": 5.9}, "last_filled_and_first_empty_levels'_shifts_from_the_polar_phase_eV": {"HSE06": [-0.03, 0.96]}, "lowest_sites_found": [{"what": "anion vacancy", "bonded_sites": ["Hf", "Hf", "Hf", "Hf"], "nearest_dopant_A": 4.1}]}, "non-polar orthorhombic (Pbcn)": {"search": "PET-MAD relaxed 19 starts, of which 16 kept this phase, and r²SCAN+rVV10 refined 1.", "not_found": "In r²SCAN+rVV10 it relaxed to a structure nearer to the monoclinic phase. It ended 0.13 Å rms from the pure monoclinic phase, with 0 atoms over 0.7 Å from its sites, and 18% of the way to the tetragonal phase. That end lies at +9.0 meV per formula unit from the polar phase."}, "best-oriented polar": {"search": "PET-MAD relaxed 18 starts, of which 18 kept this phase, and r²SCAN+rVV10 refined 2.", "r²SCAN+rVV10": {"a_b_c_A": [5.251, 5.036, 5.077], "angles_deg": [89.7, 90.0, 90.0], "volume_per_cation_site_A3": 33.56, "by_element": {"Gd": {"coordination": 6.4, "bond_A": 2.29, "bader_charge_e": 2.2}, "Hf": {"coordination": 6.7, "bond_A": 2.129, "bader_charge_e": 2.73}, "O": {"coordination": 3.4, "bond_A": 2.134, "bader_charge_e": -1.37}}, "mean_stress_in_the_plane_GPa": 0.0}, "r²SCAN": {"a_b_c_A": [5.267, 5.049, 5.092], "angles_deg": [89.7, 90.0, 90.0]}, "PBEsol": {"a_b_c_A": [5.247, 5.036, 5.075], "angles_deg": [89.7, 89.9, 90.0]}, "LDA": {"a_b_c_A": [5.199, 4.996, 5.029], "angles_deg": [89.7, 90.0, 90.0]}, "gap_eV": {"r²SCAN+rVV10": 3.8, "r²SCAN": 3.88, "PBEsol": 3.4, "LDA": 3.36, "HSE06": 4.91}, "last_filled_and_first_empty_levels'_shifts_from_the_polar_phase_eV": {"HSE06": [0.0, 0.0]}}}, "r²SCAN+rVV10_structure_of_the_polar_phase": {"cell_A": [[10.502, 0.0, 0.0], [0.0, 10.073, 0.0], [0.005, 0.053, 10.153]], "fractional_positions": {"Gd": "0.0106 0.0036 0.0032; 0.2376 0.5080 0.2549", "Hf": "0.0156 0.0092 0.4989; 0.9809 0.2451 0.2518; 0.9806 0.2422 0.7507; 0.0150 0.5099 0.0003; 0.0155 0.5096 0.5032; 0.9848 0.7412 0.2502; 0.9823 0.7385 0.7482; 0.2347 0.0136 0.2545; 0.2321 0.0051 0.7456; 0.2605 0.2315 0.9814; 0.2645 0.2398 0.5036; 0.2333 0.5090 0.7505; 0.2668 0.7422 0.9984; 0.2663 0.7446 0.5019; 0.5165 0.0082 0.0022; 0.5176 0.0065 0.5032; 0.5015 0.2359 0.2583; 0.4851 0.2413 0.7515; 0.5143 0.5105 0.9959; 0.5134 0.5127 0.4964; 0.4844 0.7458 0.2487; 0.4836 0.7414 0.7497; 0.7396 0.0077 0.2501; 0.7335 0.0082 0.7515; 0.7650 0.2444 0.0007; 0.7677 0.2424 0.5024; 0.7320 0.5127 0.2497; 0.7313 0.5087 0.7472; 0.7669 0.7378 0.9956; 0.7665 0.7427 0.4999", "O": "0.1442 0.1570 0.1294; 0.1168 0.1497 0.3757; 0.1308 0.1442 0.6228; 0.1225 0.1502 0.8659; 0.0609 0.4087 0.1779; 0.1764 0.4073 0.4485; 0.0630 0.4135 0.6893; 0.1885 0.4132 0.9425; 0.1266 0.6576 0.1208; 0.1156 0.6482 0.3787; 0.1340 0.6445 0.6252; 0.1166 0.6408 0.8723; 0.0706 0.9149 0.2041; 0.1887 0.9180 0.4384; 0.0652 0.9087 0.6793; 0.1910 0.9054 0.9202; 0.3854 0.1389 0.1254; 0.3720 0.1099 0.3752; 0.3851 0.1076 0.6244; 0.3683 0.0985 0.8726; 0.4162 0.3544 0.4048; 0.3148 0.3371 0.6832; 0.4283 0.3417 0.9294; 0.3881 0.6134 0.1211; 0.3731 0.6198 0.3806; 0.3817 0.6035 0.6263; 0.3665 0.6066 0.8734; 0.3217 0.8529 0.1728; 0.4335 0.8469 0.4276; 0.3196 0.8399 0.6780; 0.4390 0.8390 0.9294; 0.6372 0.1438 0.1279; 0.6216 0.1428 0.3804; 0.6346 0.1453 0.6283; 0.6124 0.1446 0.8788; 0.5507 0.4100 0.1751; 0.6735 0.4050 0.4239; 0.5637 0.4081 0.6737; 0.6788 0.4091 0.9259; 0.6331 0.6447 0.1241; 0.6169 0.6466 0.3737; 0.6306 0.6442 0.6221; 0.6177 0.6452 0.8721; 0.5679 0.9157 0.1828; 0.6845 0.9097 0.4295; 0.5665 0.9099 0.6802; 0.6833 0.9121 0.9326; 0.8782 0.1167 0.1331; 0.8670 0.1058 0.3789; 0.8835 0.1054 0.6255; 0.8578 0.1140 0.8713; 0.8093 0.3457 0.1807; 0.9288 0.3434 0.4303; 0.8154 0.3421 0.6778; 0.9345 0.3386 0.9327; 0.8807 0.6062 0.1237; 0.8646 0.6058 0.3733; 0.8805 0.6054 0.6238; 0.8645 0.5960 0.8725; 0.8222 0.8451 0.1721; 0.9332 0.8392 0.4322; 0.8141 0.8397 0.6790; 0.9283 0.8251 0.9209"}}, "notes_on_the_results": {"doubts": ["The cell that is listed as tetragonal is so only on average. It has distorted with the cell's own period, and only 8% of the Hf and Zr that could have eight bonds keep them. An undistorted tetragonal phase would lie higher."]}, "run_times": ["one phase's search with PET-MAD, and its r²SCAN+rVV10 relaxations in our DFT code, 5 runs (95 atoms): 980 to 1,539 s each on 4 vCPUs (AMD EPYC).", "one phase's search with PET-MAD, and its r²SCAN+rVV10 relaxations in our DFT code, 5 runs (95 atoms): 1,012 to 1,769 s each on 8 vCPUs (AMD EPYC).", "tighter r²SCAN+rVV10 relaxations of the phases in our DFT code, 6 runs (95 atoms): 71 to 300 s each on 8 vCPUs (AMD EPYC, AMD EPYC 9755).", "one phase's r²SCAN+rVV10 relaxations in our DFT code as a clamped film, with starts and steps from PET-MAD, 6 runs (95 atoms): 352 to 796 s each on 8 vCPUs (AMD EPYC 9755, Intel Xeon).", "r²SCAN+rVV10 single points in our DFT code, with a search for lower electronic states and Bader charges (95 atoms): 2,476 s on 8 vCPUs (AMD EPYC 9755).", "the phases, bands and saddle relaxed again in r²SCAN, in our DFT code, with steps from PET-MAD (95 atoms): 3,374 s on 8 vCPUs (AMD EPYC 9755).", "tighter r²SCAN relaxations of the phases in our DFT code (95 atoms): 429 s on 8 vCPUs (AMD EPYC 9755).", "r²SCAN single points in our DFT code, with a search for lower electronic states (95 atoms): 1,084 s on 8 vCPUs (AMD EPYC 9755).", "the phases, bands and saddle relaxed again in PBEsol, in our DFT code, with steps from PET-MAD (95 atoms): 2,671 s on 8 vCPUs (AMD EPYC 9755).", "tighter PBEsol relaxations of the phases in our DFT code (95 atoms): 238 s on 8 vCPUs (AMD EPYC 9755).", "PBEsol single points in our DFT code, with a search for lower electronic states (95 atoms): 631 s on 8 vCPUs (AMD EPYC 9755).", "the phases, bands and saddle relaxed again in LDA, in our DFT code, with steps from PET-MAD (95 atoms): 2,562 s on 8 vCPUs (AMD EPYC 9755).", "tighter LDA relaxations of the phases in our DFT code (95 atoms): 284 s on 8 vCPUs (AMD EPYC 9755).", "LDA single points in our DFT code, with a search for lower electronic states (95 atoms): 699 s on 8 vCPUs (AMD EPYC 9755).", "HSE06 single points in our DFT code, with a search for lower electronic states (95 atoms): 81 s on one H100."]}